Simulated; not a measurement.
{"formula": "Ni3V2S8", "space_group": "Pbam", "property": "refractive index and optical absorption", "method": {"name": "r²SCAN by independent particles, moved to HSE06's gap, without excitons, local fields, phonons or spin–orbit coupling", "program": "dft", "known_error": "In our tests on 54 crystals with direct gaps over 1.2 eV, it missed the refractive index measured below the gap by 3% on average, while Abbe numbers were about a quarter too high, and absorption near the edge was often only half the measured."}, "notes": ["The onsets share the error of HSE06's gap. In our tests on eight compounds of Cr, Fe, Co or Ni without moments, HSE06's gap was always wider than the measured one, by 0.5 to 2.3 eV, about as much as it lay above plain r²SCAN's."], "caution": "The crystal's structure or ground state is in some doubt; see the notes after the results.", "values": {"refractive_index_at_long_wavelengths": 4.01, "electronic_permittivity": 16.0, "refractive_index_at_589_nm": 3.88, "refractive_index_at_589_nm_by_polarisation": {"along a": 3.38, "along b": 3.42, "along c": 4.74}, "birefringence_at_long_wavelengths": 0.299, "birefringence_at_589_nm": 1.358, "abbe_number": null, "onset_of_direct_absorption_at_1_per_μm_eV": 0.98, "onset_above_band_gap_eV": 0.15, "onset_of_direct_absorption_at_10_per_μm_eV": 1.05, "direct_absorption_at_589_nm_per_μm": 33, "efficiency_of_an_ideal_solar_cell_0.5_μm_thick_by_direct_absorption_percent": 25.2}, "structure": {"cell": {"a": 10.017, "b": 13.882, "c": 3.246}, "sites": [["Ni", "2a", 0, 0, 0], ["Ni", "4g", 0.1407, 0.269, 0], ["V", "4h", 0.1927, 0.8737, 0.5], ["S", "4g", 0.0242, 0.8441, 0], ["S", "4g", 0.2169, 0.9958, 0], ["S", "4h", 0.0769, 0.3664, 0.5], ["S", "4h", 0.2334, 0.711, 0.5]], "relaxed_in": "r²SCAN", "starting_structure": "a guess, made by putting other elements into another crystal's structure, and relaxing or resizing it with learned potentials"}, "ground_state": {"method": "r²SCAN", "program": "dft", "energy_above_hull_meV_per_atom": 0, "magnetic_order": "none"}, "notes_on_the_results": {"notes": ["Every transition is moved up by 0.42 eV, which makes the least direct gap 0.92 eV, as in HSE06. The band gap in HSE06 is 0.83 eV, and without phonons nothing is absorbed between the two.", "The transition across r²SCAN's least direct gap, at Γ, is forbidden or nearly so: its Kane energy 2|p|²/m is under 0.01 eV. The first transition at that point whose mean Kane energy is 1 eV or more lies 1.51 eV higher.", "The polarisations' onsets lie close together: their spread, from where one reaches 1 per μm to where all do, is 0.04 eV.", "Up to 8 eV, the mean ε₂, smoothed, has peaks of 12 at 1.5 eV and 15 at 2.4 eV.", "Light of 589 nm lies above the direct gap, so the index there is the real part of a complex one, which we haven't tested and which can change fast with the wavelength. The mean index doesn't rise from 656 nm to 486, where it is 3.94 and 3.34, so it has no Abbe number.", "Sunlight (AM1.5G) offers 52.8 mA/cm² above the band gap of 0.83 eV, of which a film 500 nm thick on a mirror, with no reflection at its front, absorbs 50.1 by direct transitions. With only the radiative loss of a perfect absorber with that gap, a film's efficiency would be 25.2%.", "The remaining notes are on the crystal's structure and ground state.", "In r²SCAN, a gap as narrow as this crystal's is often half the real one, or less."]}, "run_times": {"this_property": ["HSE06 single point with band energies (26 atoms, 42 k-points, bands at 10 k-points): 55 s on 32 vCPUs (AMD EPYC).", "HSE06 single point (26 atoms, 42 k-points): 3.7 min on 32 vCPUs (AMD EPYC).", "r²SCAN single point with independent-particle optics, 2 runs (26 atoms, 84 k-points): 29 s (1 k-point for the optics, 85 empty bands) and 16 min (141 empty bands) on 16 vCPUs (AMD EPYC).", "Together these used 7.0 vCPU-hours."]}}